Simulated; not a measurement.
{"formula": "U2Ni2Sn", "space_group": "P4/mbm", "property": "plasma frequency and Fermi velocity", "method": {"name": "r²SCAN", "program": "The DFT code and BoltzTraP2 26.3.1", "known_error": "In our tests on 28 metals, its plasma frequencies missed the measured ones by 13% in the median and were mostly too high, most of all in the magnets Fe and FeSn, at 1.7 and 2.6 times the measured."}, "notes": ["BoltzTraP2 interpolated the bands from 282 irreducible k-points. The sums over the Fermi surface are at 300 K, without spin–orbit coupling. The plasma frequency is Drude's, unscreened. All electrons are taken to have one mean free path λ, which isn't calculated. Correlations that make electrons heavier are left out.", "In reality an actinide's 5f bands are much changed by spin–orbit coupling and by correlation, which are left out, so these figures are only a rough guide wherever those bands reach the Fermi level.", "These are the figures of the magnetic order that is given, and can change much with that order.", "The remaining notes are on the crystal's structure and ground state.", "A partly filled 5f shell has several states in r²SCAN, and a calculation can end in one that is up to 0.1 eV per atom above the lowest, with another gap and another ranking of the magnetic orders. In our tests, r²SCAN's volumes for metals with moments on uranium ran from 4% too small to 7% too large.", "DFT can miss strong correlation in the 5f bands of uranium, so the real states at the Fermi level may be quite different.", "r²SCAN can give a metal moments that are too large, or that the real one lacks, and can choose the wrong order."], "caution": "The crystal's structure or ground state is in some doubt; see the notes after the results.", "values": {"plasma_frequency_eV": 1.77, "rms_fermi_velocity_1e5_m_per_s": 1.74, "resistivity_times_mean_free_path_1e-16_ohm_m2": 28.9, "lowest_plasma_frequency_eV": 1.67, "highest_plasma_frequency_eV": 1.96, "resistivity_times_mean_free_path_along_best_axis_1e-16_ohm_m2": 24.5, "resistivity_times_mean_free_path_along_worst_axis_1e-16_ohm_m2": 31.7}, "structure": {"cell": {"a": 7.374, "c": 3.619}, "sites": [["U", "4g", 0.1747, 0.6747, 0], ["Ni", "4h", 0.3762, 0.8762, 0.5], ["Sn", "2b", 0, 0, 0.5]], "relaxed_in": "r²SCAN", "starting_structure": "a calculated one from the Materials Project"}, "ground_state": {"method": "r²SCAN", "program": "dft", "energy_above_hull_meV_per_atom": 67, "magnetic_order": "antiferromagnetic"}, "notes_on_the_results": {"notes": ["The plasma frequency is 1.67 eV in the ab plane and 1.96 along c, with a root mean square of 1.77. On their own k-mesh, these sums have 0.77 states per eV and atom at the Fermi level.", "The resistivity times λ is 31.7 × 10⁻¹⁶ Ω m² in the ab plane and 24.5 along c, with a harmonic mean of 28.9.", "The remaining notes are on the crystal's structure and ground state.", "The ground state's moments on uranium are the spins alone, without the orbital moments that spin–orbit coupling brings. The real moments on uranium, and their order, may be quite different, and in many such metals they vanish.", "The pattern of the opposed spins is in doubt, since the order that was lowest in rougher runs seems to lack a change of structure by which the ground state gained.", "Spin–orbit coupling takes the ground state's density of states at the Fermi level from 0.80 to 0.96 per eV per atom. So large a change may come from a sharp peak, and is then unreliable."]}, "run_times": {"this_property": ["r²SCAN single point with band energies, 7 runs (20 atoms, 256 k-points, spin-polarised): from 2.7 min (bands at 42 k-points) to 5.9 min (bands at 282 k-points) on 16 vCPUs (AMD EPYC), summing to 26 min.", "BoltzTraP2, band interpolation and Boltzmann transport, 3 runs (20 atoms, 32 bands): from 8 s (42 irreducible k-points) to 9 s (282 irreducible k-points) on 4 vCPUs (AMD EPYC), summing to 25 s.", "Together these used 6.9 vCPU-hours."]}}